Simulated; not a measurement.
{"formula": "Mg3TeO6", "space_group": "R-3", "property": "point defect", "of": {"defect": "Mg on Te's site", "site": ["Te", "3a", 0, 0, 0]}, "method": {"name": "r²SCAN supercell at one k-point, searched from several starting structures in PBEsol, corrected for its size, and set against HSE06's band edges", "program": "VASP 6.6.1, with our DFT code for the band edges and the permittivity, and pydefect 0.10.1 for the correction", "known_error": "This sort of defect wasn't checked systematically, but donors' levels deeper than 0.1 eV were 0.4 eV from measured ones on average, and anion vacancies' 0.6 eV, and localised holes were up to 0.8 eV too deep; formation energies were 0.5 eV off for Schottky and Frenkel pairs, nearly all in halides, and a like calculation of neutral oxygen vacancies was 0.8 eV off."}, "notes": ["The remaining notes are on the crystal's structure and ground state.", "The gap in r²SCAN is typically 20 to 30% too narrow, by our tests."], "caution": "Some of these results are doubtful; see the notes after them.", "values": {"host_band_gap_eV": 5.1, "stable_charges": null, "transition_levels": [{"charges": "-2/-3", "above_valence_band_eV": null, "below_conduction_band_eV": null}, {"charges": "-3/-4", "above_valence_band_eV": 4.45, "below_conduction_band_eV": 0.65, "kind": "hole localised at the defect"}], "formation_energy_with_fermi_level_at_valence_band_top_eV": {"-2": null, "-3": 15.47, "-4": 19.92}, "formation_energy_with_fermi_level_in_mid_gap_eV": null, "growth_for_these_energies": {"favours_the_defect": "most", "chemical_potentials_from_elements_at_0_K_eV": {"Mg": -4.85, "Te": -2.23}, "in_equilibrium_with": ["O₂ gas at 1000 K and 1 bar", "solid MgO from the Materials Project"]}, "opposite_growth": {"chemical_potentials_from_elements_at_0_K_eV": {"Mg": -4.25, "Te": 0.0}, "in_equilibrium_with": ["elemental Te", "solid Mg₂Te₃O₈ from the Materials Project"], "adds_to_formation_energy_eV": 1.64}, "unpaired_electrons": {"-2": 2, "-3": 1, "-4": 0}}, "structure": {"cell": {"a": 8.6, "c": 10.323}, "sites": [["Mg", "18f", 0.0404, 0.2654, 0.2111], ["Te", "3a", 0, 0, 0], ["Te", "3b", 0, 0, 0.5], ["O", "18f", 0.025, 0.1857, 0.8844], ["O", "18f", 0.0291, 0.2017, 0.4006]], "relaxed_in": "r²SCAN", "starting_structure": "a calculated one from the Materials Project"}, "ground_state": {"method": "r²SCAN", "program": "our DFT code", "energy_above_hull_meV_per_atom": 0, "magnetic_order": "none"}, "notes_on_the_results": {"notes": ["Charges from +4 to −4 were calculated, in a supercell of 80 atoms whose images lie 10.3 Å apart. There, at one mean-value k-point, away from Γ, VASP relaxed 43 defect structures with PBEsol, and then, with r²SCAN, the best at each charge that the defect held. A relaxation stops, often at its first step in the second functional, once it is predicted to gain under 4 meV more in the first or 8 meV in the second, and that gain is counted. One that runs out of steps may have up to 50 meV left. The size correction (after Kumagai and Oba) uses a static permittivity of 7.6 to 9.2 by axis. Of two sites it is on the one that is lowest at a charge of −4, by 0.01 eV in PBEsol. Its other charges were started only there, and on another site its levels may differ.", "Aligned by the mean electrostatic potential, HSE06's valence-band top lies 0.86 eV below r²SCAN's, and its conduction-band bottom 0.29 eV above r²SCAN's, whose gap is 3.95 eV with the supercell's settings. These values leave out spin–orbit coupling, which hardly changes the ground state's gap. Unless it is said below, a deep level stays put while those edges move, so its depth changes by that edge's shift.", "At the level (−3/−4) the hole is localised on a single O (one with 4 Mg neighbours). Its energy is taken from the orbital that it empties, in the distorted cell with that orbital filled, since r²SCAN would spread it out, and moves with the valence-band top from r²SCAN to HSE06.", "At a charge of −4, it has 6 O at 2.06 Å, where Te had 6 O at 1.92 Å. At a charge of −2, with two unpaired electrons and 93% of the atoms' spin on six O, it has 6 O at 2.01 Å, where Te had 6 O at 1.92 Å. At a charge of −1, with three unpaired electrons and 89% of the atoms' spin on six O, it has 6 O at 2.00 Å, where Te had 6 O at 1.92 Å. At a charge of 0, it has 6 O at 1.90 to 2.08 Å, where Te had 6 O at 1.92 Å, and lies 0.4 Å off the site, and 2 O atoms have moved 0.7 to 0.8 Å off their sites, and two O have formed a bond of 1.56 Å. At a charge of +1, with one unpaired electron and 82% of the atoms' spin on three O, it has 6 O at 1.87 to 2.08 Å, where Te had 6 O at 1.92 Å, and lies 0.5 Å off the site, and one O atom has moved 1.3 Å off its site, and two O have formed a bond of 1.45 Å. At a charge of −3 the defect has the localised hole. 78% of its orbital is on one O. The O's 4 bonds to Mg, of 1.89 to 2.06 Å, lengthen by between 0.08 and 0.22 Å.", "The following capture's numbers are only for information, and aren't settled, since the energy of one of its two charges isn't. At a charge of −2 the defect can capture a hole from the valence-band top, which frees 2.73 eV. The atoms then move, by 2.7 amu^½ Å in mass-weighted distance, and give 0.78 eV to phonons, so the emission peaks at 1.96 eV. Of that relaxation, 0.42 eV is the correction for the cell's size, mostly for the ions' polarisation beyond it. The motion and its forces are only those within the cell. By the forces that set off that motion, the phonons' mean energy is 40 meV, and so the Huang–Rhys factor is 19. That makes the band 0.42 eV wide at half its height in the cold, and 0.52 eV at 300 K. The two states' parabolas cross 1.2 eV up, which is the classical barrier to capture without light. Any error in HSE06's gap passes into these energies.", "The spin isn't settled, since with three unpaired electrons the charge of +3 lies only about 0.09 eV higher than with one; and with four unpaired electrons the charge of 0 lies only about 0.12 eV higher than with none; and with one unpaired electron the charge of −1 lies only about 0.10 eV higher than with three.", "At a charge of +1, but for the move of the valence-band top to HSE06's, holes are bound hardly more deeply than in the perfect crystal, if at all, and may lie on the host. So that charge isn't counted. At a charge of −2 the second hole comes out 1.70 eV less deep than the first, but from plain r²SCAN, which tends to spread such carriers. So that charge may well lie lower, and its energy and levels aren't settled. The closed shell at a charge of +2 came out unstable beside a stable open one, from whose structure it wasn't started. So a lower form or spin of it may have been missed, and its energy and levels aren't settled. That charge may be the lowest in mid-gap, so the energy there isn't settled. By this method a hole also traps itself in the perfect crystal, by 0.80 eV, so no more than the rest of its depth binds it to the defect. Whether a charge more positive than −2 is stable isn't known, since that turns on an energy that this method can't give.", "These numbers aren't settled, and are only for information. The charges that came out stable are +3, +1, 0, −1, −2, −3 and −4. With the Fermi level at the valence-band top, the formation energy came out at 5.16 eV at a charge of +3, 5.98 eV at +2, 6.32 eV at +1, 7.98 eV at 0, 9.99 eV at −1 and 12.73 eV at −2. Counted from the valence-band top, the runs put the level (+3/+1) at 0.58 eV, the level (+1/0) at 1.66 eV, the level (0/−1) at 2.01 eV, the level (−1/−2) at 2.73 eV and the level (−2/−3) at 2.75 eV. In mid-gap the formation energy came out at 7.44 eV.", "O₂ is taken as no richer than at 1000 K and 1 bar, and all else is at 0 K. With the Fermi level less than 0.12 eV below the conduction-band bottom its energy is below zero, so it would form until it had pushed the Fermi level back.", "The size correction reaches 5.3 eV, so the energy at a charge of −2 and −4 is less sure. Each charge's spin was chosen at a k-point that splits degenerate levels, and in PBEsol unless another came close there, so a higher one may be the true one. This Mg has no valence electron left to give once the defect's charge is −4, so at 0 the further holes are on the host's atoms. Only the nearest neighbours are listed, so longer bonds may be left out. HSE06 often makes so wide a gap too narrow, by a few tenths of an eV or, in the widest, by over 2 eV, so levels may lie further from one edge or both than is given, and one just inside the true gap may be missed. The edges' error also passes into the formation energies of charged states, and of those with a shallow or localised carrier.", "The remaining notes are on the crystal's structure and ground state.", "Learned potentials relaxed some other structures of this formula and put them higher, and DFT didn't calculate them, so one may still be lower."]}, "run_times": {"this_property": ["Our DFT code, r²SCAN single point (20 atoms, 54 k-points): 5 s on 4 vCPUs (AMD EPYC 9R45).", "Our DFT code, HSE06 single point with band energies (20 atoms, 3×3×3 k-mesh, bands at 2 k-points): 34 s on 16 vCPUs (AMD EPYC).", "Our DFT code, r²SCAN single point with band energies (20 atoms, 108 k-points, bands at 4 k-points): 10 s on 4 vCPUs (AMD EPYC).", "Our DFT code, r²SCAN DFPT Γ-point phonons, permittivity and Born charges with their ground state (20 atoms, 54 k-points, further k-points of its own for the field's response): 30 s on 16 vCPUs (AMD EPYC).", "pydefect, finite-size charge corrections, 57 runs: 1 to 4 s each on 4 vCPUs (AMD EPYC), summing to 2.2 min.", "Its runs, timed or not, include those on the perfect crystal, and any on an element, but not those behind its hull of competing phases."]}}